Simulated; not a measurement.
{"formula": "SrBi2Nb2O9", "space_group": "Cmc2_1", "property": "the electronic and static permittivities, Born charges and optical vibrations at Γ", "method": {"name": "the dielectric response, starting from the crystal as relaxed in HSE06+D3", "program": "our DFT code", "run_in": "HSE06+D3", "by_quantity": ["birefringence: HSE06+D3, of the electrons alone, at long wavelengths; in size", "refractive index: HSE06+D3, of the electrons alone, at long wavelengths"], "in_general": "Perturbation theory gives the electronic permittivity and, except in most magnets, the Born charges. Where it can't take the ground state's functional, another stands in. Harmonic vibrations give the ions' part. Against measurements, r²SCAN's electronic permittivity was typically 5% off (HSE06's 2%), at worst 31% high or 66% low, and the top frequency 3%. Across 120 crystals, r²SCAN's static permittivity was typically 4% off below 20, and 21% above. Our DFT code gives the electrons' response and force constants. A repeat uses VASP. Our own scripts take slopes where runs give only forces or Berry phases, impose symmetry and sum rules, find the modes, and apply Gonze and Lee's formulas.", "caveats": ["Our DFT code calculated the response to a field and the vibrations at Γ by perturbation theory in HSE06+D3, for the relaxed crystal. The force constants come from a coarser k-mesh than usual, and are corrected by the change that r²SCAN shows between the two. The field's k-mesh was a little too coarse. So the response is corrected by two thirds of the change that r²SCAN shows from that mesh to a converged one, since HSE06's electronic permittivity changed by about that share in our tests.", "Those differ slightly, which adds to the error of any difference between the runs, and can by itself fail a check."]}, "caution": "Some of these results are doubtful; see the notes after them.", "structure": {"cell": {"a": 24.571, "b": 5.5, "c": 5.504}, "sites": [["Sr", "4a", 0, 0.249, 0], ["Bi", "8b", 0.1996, 0.2218, 0.0624], ["Nb", "8b", 0.0846, 0.2508, 0.4941], ["O", "4a", 0, 0.297, 0.4659], ["O", "8b", 0.0685, 0.0214, 0.742], ["O", "8b", 0.0858, 0.4693, 0.1936], ["O", "8b", 0.1584, 0.1858, 0.4645], ["O", "8b", 0.2494, 0.4845, 0.2756]], "relaxed_in": "HSE06+D3", "starting_structure": "a calculated one from the Materials Project"}, "values": {"electronic_permittivity": 5.16, "static_permittivity": null, "refractive_index": 2.272, "birefringence": 0.035, "lowest_optical_vibration_at_Γ_in_cm⁻¹": 29, "highest_vibration_at_Γ_without_the_longitudinal_shift_in_cm⁻¹": 928, "highest_vibration_at_Γ_with_the_longitudinal_shift_in_cm⁻¹": 928}, "notes_on_the_results": {"notes": ["Our DFT code calculated the response to a field and the vibrations at Γ by perturbation theory in HSE06+D3, for the relaxed crystal. The force constants come from a coarser k-mesh than usual, and are corrected by the change that r²SCAN shows between the two. The field's k-mesh was a little too coarse. So the response is corrected by two thirds of the change that r²SCAN shows from that mesh to a converged one, since HSE06's electronic permittivity changed by about that share in our tests. Uncorrected, its mean is 5.15.", "Electronic permittivity ε∞, with the ions held: 5.09 along a, 5.25 along b and 5.14 along c, with a mean of 5.16. Well below the gap and above the vibrations, the mean gives a refractive index of 2.272, and the birefringence is 0.035.", "Born charges in e, as means over directions, with their range over an element's sites: Sr +2.57, Bi +4.58, Nb +7.61, O −3.13 to −2.83.", "The static permittivity is too unsure to count as a result. It rests on a polar vibration so soft, at 29 cm⁻¹, that a small error in the forces would change it by more than a fifth. As calculated, the static permittivity would be 338 along a, 61.8 along b and 57.2 along c, with a mean of 152. The polar vibrations' mean frequency, weighted by what each adds and taken over inverse squares, is only roughly 34 cm⁻¹.", "Optical vibrations at Γ, without the longitudinal shift, run from 29 to 928 cm⁻¹, and number 81. The lowest one's kinetic energy is 57% Bi and 33% O, and the highest one's 99% O. With the field that a long polar wave brings, the highest frequency in any direction is 928 cm⁻¹."], "on_the_method": {"caveats": ["The static permittivity is too unsure to count as a result. It rests on a polar vibration so soft, at 29 cm⁻¹, that a small error in the forces would change it by more than a fifth."]}}, "run_times": {"this_calculation": ["Our DFT code, HSE06+D3 DFPT Γ-point phonons with their ground state (28 atoms, 15 k-points): 14 min on 32 vCPUs (Intel Xeon).", "Our DFT code, r²SCAN DFPT Γ-point phonons with their ground state, 2 runs (28 atoms): 58 s (15 k-points) and 1.9 min (48 k-points) on 16 vCPUs (AMD EPYC).", "Our DFT code, HSE06 single point (28 atoms, 20 k-points): 37 s on 16 vCPUs (AMD EPYC).", "Our DFT code, HSE06 DFPT permittivity and Born charges with their ground state (28 atoms, 20 k-points): 21 min on 32 vCPUs (Intel Xeon).", "Our DFT code, r²SCAN DFPT permittivity and Born charges with their ground state (28 atoms, 20 k-points): 1.9 min on 16 vCPUs (AMD EPYC).", "Our DFT code, r²SCAN DFPT permittivity and Born charges with their ground state (28 atoms, 48 k-points, further k-points of its own for the field's response): 45 s on 16 vCPUs (AMD EPYC).", "Together these used 20 vCPU-hours."]}}